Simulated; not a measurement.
{"formula": "Pd2Si", "space_group": "Pnma", "property": "vacancy", "of": {"defect": "Pd vacancy", "site": ["Pd", "4c", 0.1396, 0.25, 0.5707], "charge": 0}, "method": {"name": "r²SCAN supercell, relaxed in a fixed cell", "program": "dft", "known_error": "In 25 pure metals the vacancy's energy was 0.3 eV from the measured one on average and up to 1.1 eV off; no alloy or metallic compound was checked, and of magnetic compounds only two oxides, whose O vacancies were 0.3 and 0.9 eV too high."}, "notes": ["It is in a supercell of 48 atoms that repeats every 9.6 Å.", "In the compound the chemical potential of Pd is at most its element's, and wherever it is lower, the vacancy costs less by as much.", "An element's sites are numbered in the order in which the structure lists them."], "structure": {"cell": {"a": 6.299, "b": 3.708, "c": 7.296}, "sites": [["Pd", "4c", 0.0294, 0.25, 0.1582], ["Pd", "4c", 0.1396, 0.25, 0.5707], ["Si", "4c", 0.2516, 0.25, 0.8767]], "relaxed_in": "r²SCAN", "starting_structure": "a calculated one from the Alexandria database"}, "values": {"formation_energy_with_its_atom_put_in_its_element_eV": 1.66, "the_same_with_no_atom_moved_eV": 2.07, "element_as": "fcc Pd (space group Fm-3m, ferromagnetic in r²SCAN, unlike the real metal; the moments lower that metal by about 10 meV per Pd atom)", "change_of_net_moment_muB": 0.0}, "ground_state": {"method": "r²SCAN", "program": "dft", "energy_above_hull_meV_per_atom": 0, "magnetic_order": "none"}, "notes_on_the_results": {"notes": ["Of the sites that DFT relaxed, the cheapest is Pd2.", "Relaxing moves the nearest atoms: 4 Si by 0.07 Å inwards on average; 2 Pd by 0.11 Å inwards.", "A learned potential (PET-OMat) gave DFT its first guesses, and found no other low minimum by pushing the atoms around this vacancy. Also relaxed: Pd1, 0.07 eV higher (its largest move is Pd's 0.08 Å)."]}, "run_times": {"this_property": ["The learned potential PET-OMat, relaxations of a supercell with a vacancy (47 atoms, 2 defect positions): 38 s on 16 vCPUs (AMD EPYC).", "r²SCAN relaxation in a fixed cell, 3 runs (3×3×3 k-mesh): from 22 s (47 atoms, 5 steps) to 73 s (48 atoms, 4 steps) on 16 vCPUs, summing to 1.9 min.", "r²SCAN single point, 9 runs: from 14 s (12 atoms, 864 k-points) to 2.4 min (47 atoms, 6×6×6 k-mesh) on 16 vCPUs, summing to 8.9 min.", "r²SCAN single point (12 atoms, 108 k-points): 10 s on 4 vCPUs (Intel Xeon).", "Together these used 3.1 vCPU-hours.", "Its runs, timed or not, include those on the perfect crystal, but not any shared ones behind its element's energy."]}}